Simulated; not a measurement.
{"formula": "La2CoHfO6", "space_group": "P2_1/c", "property": "magnetic ordering temperature, exchange couplings and magnons", "method": {"name": "r²SCAN+U (U = 2.3 eV on Co) fit to collinear orders' energies, with a classical Monte Carlo", "program": "The DFT code and UppASD 6.0.2", "known_error": "On oxides and fluorides with a U it was mostly too low, and came within a quarter of the measured ordering temperature for 7 of 9 in our first test but only 1 of 11 in a second, where it gave 0.1 to 2 times the measured one, and it was far too high for a ferromagnetic iodide."}, "notes": ["The couplings are from the energies of collinear orders, with the relaxed crystal held. 17 runs were made, in cells of up to 40 atoms. The k-meshes have 16 to 36 points.", "The magnons are from linear spin-wave theory without anisotropy.", "The Curie–Weiss temperature is much rougher than an ordering temperature, and can have the wrong sign where couplings compete.", "A coupling's neighbours are the number of such pairs that an atom of its first site has, on average.", "With the same couplings, quantum spins S would have mean-field and Curie–Weiss temperatures (S + 1)/S times as large as these classical ones.", "With a U the couplings and magnons may still be too strong. Classical spins order too low, which can hide that in the temperature.", "The values leave out spin–orbit coupling.", "The remaining notes are on the crystal's structure and ground state.", "In our tests on oxides, the gap in r²SCAN with a U missed measured ones by 0.5 eV on average, and was about as often too wide as too narrow.", "r²SCAN+U can choose the wrong magnetic order, or give one to a crystal that really has none."], "values": {"neel_temperature_K": 7.7, "mean_field_temperature_K": 10, "curie_weiss_temperature_K": -7.1, "model_keeps_the_order": true, "magnon_bandwidth_meV": 1.9, "fastest_magnon_speed_km_per_s": 1.2, "mean_spins_with_what_they_induce_μB": {"Co": 3.0}, "chief_couplings": [{"pair": "Co–Co", "distance_Å": 5.66, "neighbours": 2, "spins": "opposed", "J_meV": -0.04}, {"pair": "Co–Co", "distance_Å": 5.71, "neighbours": 4, "spins": "opposed", "J_meV": -0.01}, {"pair": "Co–Co", "distance_Å": 5.73, "neighbours": 4, "spins": "parallel", "J_meV": 0.05}, {"pair": "Co–Co", "distance_Å": 5.8, "neighbours": 2, "spins": "parallel", "J_meV": 0.11}, {"pair": "Co–Co", "distance_Å": 8.08, "neighbours": 2, "spins": "opposed", "J_meV": -0.32}, {"pair": "Co–Co", "distance_Å": 8.1, "neighbours": 2, "spins": "opposed", "J_meV": -0.75}]}, "structure": {"cell": {"a": 5.658, "b": 5.8, "c": 9.842, "beta": 124.79}, "sites": [["La", "4e", 0.2364, 0.0479, 0.7486], ["Co", "2a", 0, 0, 0], ["Hf", "2d", 0.5, 0, 0.5], ["O", "4e", 0.1566, 0.2007, 0.4506], ["O", "4e", 0.2464, 0.7085, 0.4456], ["O", "4e", 0.3518, 0.0332, 0.2535]], "relaxed_in": "r²SCAN+U (U = 2.3 eV on Co)", "starting_structure": "a calculated one from the Alexandria database"}, "ground_state": {"method": "r²SCAN+U", "program": "dft", "energy_above_hull_meV_per_atom": 2, "magnetic_order": "antiferromagnetic"}, "notes_on_the_results": {"notes": ["They are fitted to E = −Σ J e·e over pairs of unit vectors, so a positive J favours parallel spins. There are 6 couplings, out to 8.1 Å, which take in those of longer bonds. The fit has no separate term for one bond within that reach, at 8.10 Å, so its coupling is either missing or taken in by others. The fit misses the energies by 0.00 meV per spin, where those energies span 2.5 meV per spin.", "All of one atom's couplings add up to: Co +2.69 meV. In such a sum each counts as positive where it favours this order. In the model, parallel spins lie 2.3 meV per spin above this order, with the structure held.", "In the model this order is stable against every small turn, so no spiral, canting or other order lies lower."]}, "run_times": {"this_property": ["r²SCAN+U single point, 16 runs (spin-polarised): from 12 s to 51 s (both of those: 40 atoms, 16 k-points) on 16 vCPUs (AMD EPYC), summing to 6.5 min.", "r²SCAN+U single point (20 atoms, 36 k-points, spin-polarised): 24 s on 4 vCPUs (AMD EPYC).", "UppASD, classical Heisenberg Monte Carlo temperature scan with the model's ground state and spin waves (4 spins and 32 couplings per cell, supercells of some thousands of spins): 21 s on 16 vCPUs (AMD EPYC).", "Together these used 1.9 vCPU-hours."]}}